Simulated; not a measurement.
{"formula": "Mn2SnF6", "space_group": "C2/m", "property": "effective masses", "method": {"name": "r²SCAN+U without spin–orbit coupling or phonons, as the bare bands' conductivity masses, averaged over each edge's carriers at 300 K", "program": "The DFT code and BoltzTraP2 26.3.1", "known_error": "We have no test on magnets, whose masses depend strongly on the functional and the U."}, "notes": ["A carrier's mass is the harmonic mean over directions.", "The distance to the next band is the least at one k-point, among the states within 0.1 eV of the edge.", "The masses are averaged over magnetic domains.", "Spin–orbit coupling on its heavy atoms can change the masses markedly.", "The moments are held in their order, which a real crystal may have lost at 300 K. Another order, even of nearly the same energy, can halve or double a heavy mass.", "These masses can depend strongly on the U, and with the same U two codes differed by a quarter in one of our tests. Real carriers in such a crystal may hop as small polarons, which are left out.", "The remaining notes are on the crystal's structure and ground state.", "In our tests on five chlorides and bromides, the gap in r²SCAN with a U was up to 1.5 eV too narrow. We have tested no fluoride, whose gap may be several eV too narrow.", "r²SCAN+U can choose the wrong magnetic order, or give one to a crystal that really has none."], "structure": {"cell": {"a": 10.72, "b": 4.071, "c": 7.419, "beta": 118.6}, "sites": [["Mn", "4i", 0.1752, 0, 0.6052], ["Sn", "2a", 0, 0, 0], ["F", "4i", 0.0141, 0, 0.6881], ["F", "4i", 0.2821, 0, 0.4108], ["F", "4i", 0.352, 0, 0.8933]], "relaxed_in": "r²SCAN+U (U = 1.7 eV on Mn)", "starting_structure": "a calculated one from the Alexandria database"}, "values": {"electron_mass_mₑ": 1.2, "electron_masses_by_direction_mₑ": {"along b": 0.64, "at 3° from a": 1.3, "at 3° from the normal to the ab plane": 10}, "electron_density_of_states_mass_mₑ": 2.1, "effective_density_of_conduction_states_at_300_K_per_cm3": 7.4e+19, "distance_to_the_next_conduction_band_of_its_spin_eV": 1.22, "hole_mass_mₑ": 2.9, "hole_masses_by_direction_mₑ": {"along c": 1.5, "along b": 3.1, "normal to the bc plane": 16}, "hole_density_of_states_mass_mₑ": 4.4, "effective_density_of_valence_states_at_300_K_per_cm3": 2.3e+20, "distance_to_the_next_valence_band_of_its_spin_eV": 0.05}, "ground_state": {"method": "r²SCAN+U", "program": "dft", "energy_above_hull_meV_per_atom": 75, "magnetic_order": "antiferromagnetic"}, "notes_on_the_results": {"notes": ["The magnetic cell is twice as large as the crystal's primitive cell. That folds the bands, so the next band can be the same one, brought from another wavevector."]}, "run_times": {"this_property": ["r²SCAN+U single point with band energies, 5 runs (18 atoms, 144 k-points, spin-polarised): from 29 s (bands at 100 k-points) to 73 s (bands at 320 k-points) on 16 vCPUs (AMD EPYC), summing to 4.2 min.", "BoltzTraP2, band interpolation and Boltzmann transport (18 atoms, 8 bands, 625 irreducible k-points): 13 s on 4 vCPUs (AMD EPYC).", "Together these used 69 vCPU-minutes."]}}